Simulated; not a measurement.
{"formula": "Y2NiIn8", "space_group": "P4/mmm", "property": "orbital make-up of the electronic states", "method": {"name": "r²SCAN, with Löwdin's projections of the states", "program": "our DFT code", "known_error": "In our tests on 61 crystals, our DFT code and VASP agreed within 0.05 eV on a centre and 1 point on a share nine times in ten, but another choice of orbitals often changes a share by 10 to 60% of itself, and typically moves a centre by 0.1 eV, or by 0.3 for an early metal's d and 0.7 for a metal's p."}, "notes": ["Our DFT code projects the states on free atoms' orbitals, made orthogonal by Löwdin's method, and our own script averages over energy, so counts and shares are approximate.", "A shell's centre is the mean energy of the middle 80% of its filled states, over all its element's atoms, and its marks are the means around their 10% and 90% points. Its count includes its share of the bonds, so a formally empty shell has one too.", "Energies are from the Fermi level, and states are counted down to −12 eV, or −17 for Y 4d, In 5s and In 5p. A shell may have gaps between its marks, so its centre is a mean and needn't be a level. Weight in a distant band can pull a mark far out, and the centre too.", "Densities of states are of both spins, and are converged to about 5%, except beside narrow peaks and in dips. Those at the Fermi level are averaged over about 0.1 eV, so beside a steep edge they take in its tail.", "The rest of the states lies in shells that aren't named, such as most elements' outer s, or in no orbital, as between the atoms. Most metals' empty p shells aren't projected on, so their neighbours' counts and shares take in part of that weight.", "The d shell of Y is wide enough to take in part of the neighbours' states, so its weight in the filled states and at the Fermi level can be too high.", "These states are calculated without spin–orbit coupling, which would split In 5p."], "structure": {"cell": {"a": 4.591, "c": 12.023}, "sites": [["Y", "2g", 0, 0, 0.3084], ["Ni", "1a", 0, 0, 0], ["In", "2e", 0, 0.5, 0.5], ["In", "2h", 0.5, 0.5, 0.306], ["In", "4i", 0, 0.5, 0.1207]], "relaxed_in": "r²SCAN", "starting_structure": "a calculated one from the Open Quantum Materials Database"}, "values": {"filled_shells": {"Y 4d": {"electrons_per_atom": 2.4, "centre_eV": -2.38, "lower_mark_eV": -6.1, "upper_mark_eV": -0.5}, "Ni 3d": {"electrons_per_atom": 8.9, "centre_eV": -2.03, "lower_mark_eV": -3.0, "upper_mark_eV": -1.2}, "In 5s": {"electrons_per_atom": 1.1, "centre_eV": -5.79, "lower_mark_eV": -8.8, "upper_mark_eV": -2.1}, "In 5p": {"electrons_per_atom": 2.0, "centre_eV": -3.37, "lower_mark_eV": -7.6, "upper_mark_eV": -0.8}}, "states_at_the_fermi_level_per_eV_per_atom": 0.38, "mean_states_per_eV_per_atom_in_ranges_from_the_fermi_level": {"−1.5 to 0 eV": 0.45, "−0.3 to 0 eV": 0.39, "0 to 0.3 eV": 0.38, "0 to 1.5 eV": 0.42}, "shares_at_the_fermi_level_percent": {"In 5p": 45, "Y 4d": 23, "In 5s": 17, "Ni 3d": 11, "the rest": 4}, "states_at_the_fermi_level_per_eV_per_atom_of_its_element": {"Y 4d": 0.49, "Ni 3d": 0.46, "In 5s": 0.091, "In 5p": 0.24}}, "ground_state": {"method": "r²SCAN", "program": "our DFT code", "energy_above_hull_meV_per_atom": 0, "magnetic_order": "none"}, "notes_on_the_results": {"notes": ["Within 1.5 eV of the Fermi level the density of states, per eV and atom and averaged over about 0.1 eV, is highest (0.85) at the lower end of that range. Within 1.5 eV of the Fermi level it is lowest (0.33) at −0.45 eV."]}, "run_times": {"this_property": ["Our DFT code, r²SCAN single point with density of states (11 atoms, 192 k-points, 1,176-point k-mesh for the density of states): 24 s on 16 vCPUs (AMD EPYC)."]}}